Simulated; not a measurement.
{"formula": "CdPSe2S", "space_group": "C2/m", "property": "Bader charges", "method": {"name": "r²SCAN+rVV10, with Bader's analysis of the density", "program": "our DFT code", "known_error": "In our tests on over 100 crystals, our DFT code's and VASP's mean charges of an element differed by 0.01 e in the median, and by about 0.3 e at most, in perchlorates, where our DFT code's match a calculation with all the electrons."}, "notes": ["A Bader charge is not an oxidation state: in a salt it's usually smaller, and in an alloy it also counts how the atoms share the space.", "Our own script averages the atoms' charges, and gives any maximum of the density on a bond between two like atoms of a non-metal or metalloid to those atoms.", "The remaining notes are on the crystal's structure and ground state.", "The gap in r²SCAN+rVV10 is typically 20 to 30% too narrow, by our tests."], "structure": {"cell": {"a": 6.35, "b": 11.241, "c": 6.998, "beta": 105.96}, "sites": [["Cd", "4g", 0, 0.1674, 0], ["P", "4i", 0.4573, 0, 0.8326], ["Se", "8j", 0.2398, 0.3398, 0.2669], ["S", "4i", 0.2573, 0, 0.2435]], "relaxed_in": "r²SCAN+rVV10", "starting_structure": "a calculated one, made by putting other elements into a structure from the Materials Project or the Crystallography Open Database and relaxing it with the learned potential PET-OMat"}, "values": {"mean_charges_e": {"Cd": 0.9, "P": 0.73, "Se": -0.42, "S": -0.78}, "mean_basin_volumes_Å3": {"Cd": 17.5, "P": 13.4, "Se": 30.8, "S": 27.6}}, "ground_state": {"method": "r²SCAN+rVV10", "program": "our DFT code", "energy_above_hull_meV_per_atom": 1, "magnetic_order": "none"}, "run_times": {"this_property": ["Our DFT code, r²SCAN+rVV10 single point with Bader charges (10 atoms, 180 k-points): 11 s on 16 vCPUs (Intel Xeon)."]}}